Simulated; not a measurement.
{"formula": "CuGeSbO5", "space_group": "C2/c", "property": "electric field gradients and quadrupole couplings", "method": {"name": "r²SCAN", "program": "dft", "known_error": "In our tests on 74 crystals, 83 quadrupole couplings of various elements lay typically 10% from the measured ones, and within 25% four times in five, though small ones can be far off."}, "notes": ["The gradients are for atoms at rest. Vzz is the tensor's principal value of largest size. A coupling is the size of eQVzz/h, for the isotope's tabulated quadrupole moment Q (Stone, IAEA, INDC(NDS)-0833, 2021). A site's number counts its element's sites in the structure's order.", "Spin–orbit coupling is left out, which can move the gradients at and beside Sb. In our tests it moved some heavy elements' by next to nothing, and Bi's in Bi₂Se₃ by over half.", "The remaining notes are on the crystal's structure and ground state.", "r²SCAN binds monovalent Cu in oxides too weakly against divalent Cu and the metal, by about 0.1 eV for each Cu atom in our test against measurement. So it makes Cu₂O unstable against CuO and Cu, though the real one is stable.", "r²SCAN puts Cu's and Ag's filled d levels too high, so such a compound's gap is typically 0.8 to 1.5 eV too narrow, and can close."], "caution": "Some of these results are doubtful; see the notes after them.", "values": {"sites": {"Cu": {"Vzz_1e21_V_per_m2": 7.1, "asymmetry": 0.72, "Vzz_axis": "along c", "isotope": "63Cu", "quadrupole_coupling_size_MHz": 37.7, "highest_NQR_line_MHz": 20.5}, "Ge": {"Vzz_1e21_V_per_m2": 4.85, "asymmetry": 0.06, "isotope": "73Ge", "quadrupole_coupling_size_MHz": 23.0, "highest_NQR_line_MHz": 3.83}, "Sb": {"Vzz_1e21_V_per_m2": 8.01, "asymmetry": 0.47, "isotope": "121Sb", "quadrupole_coupling_size_MHz": 105, "highest_NQR_line_MHz": 30.3}, "O1": {"Vzz_1e21_V_per_m2": 12.0, "asymmetry": 0.79, "isotope": "17O", "quadrupole_coupling_size_MHz": 7.43, "highest_NQR_line_MHz": 2.03}, "O2": {"Vzz_1e21_V_per_m2": -11.0, "asymmetry": 0.85, "isotope": "17O", "quadrupole_coupling_size_MHz": 6.84, "highest_NQR_line_MHz": 1.85}, "O3": {"Vzz_1e21_V_per_m2": 12.6, "asymmetry": 0.42, "isotope": "17O", "quadrupole_coupling_size_MHz": 7.78, "highest_NQR_line_MHz": 2.26}}}, "structure": {"cell": {"a": 6.121, "b": 9.282, "c": 7.301, "beta": 113.44}, "sites": [["Cu", "4e", 0, 0.3143, 0.25], ["Ge", "4e", 0, 0.7017, 0.25], ["Sb", "4a", 0, 0, 0], ["O", "4e", 0, 0.0811, 0.25], ["O", "8f", 0.1543, 0.1835, 0.6435], ["O", "8f", 0.1876, 0.4085, 0.9419]], "relaxed_in": "r²SCAN", "starting_structure": "a calculated one from the Alexandria database"}, "ground_state": {"method": "r²SCAN", "program": "dft", "energy_above_hull_meV_per_atom": 86, "magnetic_order": "none"}, "notes_on_the_results": {"notes": ["By Löwdin's projections, Cu's d orbitals hold 9.76 electrons, and dxy + dx²−y² − (dxz + dyz)/2 − dz² is −0.09, with z along the axis of Vzz. These counts move charge from anions to cations, so they compare only between sites with like neighbours, and to about 0.03 electron. A positive imbalance makes Vzz more positive, but uneven p orbitals, which aren't counted, often outweigh it.", "Where the asymmetry is near 1, Vzz's sign and axis say little."]}, "run_times": {"this_property": ["r²SCAN single point with electric field gradients, 2 runs (16 atoms): 16 s (567 k-points) and 32 s (1,210 k-points) on 16 vCPUs (AMD EPYC).", "r²SCAN single point (16 atoms, 567 k-points): 19 s on 16 vCPUs (AMD EPYC).", "Together these used 18 vCPU-minutes."]}}